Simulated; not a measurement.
{"formula": "Ba2GaNbO6", "space_group": "R-3m", "property": "spin–orbit splittings at the band edges", "method": {"name": "r²SCAN with spin–orbit coupling", "program": "dft", "known_error": "In our tests on 11 semiconductors with no atom heavier than tellurium, r²SCAN's split-off energies were typically 5% under the measured ones (in Carrier and Wei, arXiv:cond-mat/0403409), while its gaps are usually too narrow, and its spin splittings have had only one test against measurement (Sakano et al., arXiv:1205.3005)."}, "notes": ["The bands, and so the gap, were made self-consistent with spin–orbit coupling, with no atom moved.", "The crystal has an inversion, which with time reversal keeps every level twofold, so no band's spins are split.", "The remaining notes are on the crystal's structure and ground state.", "In a wide-gap oxide of Ti, V, Nb, Ta, Mo or W, the gap in r²SCAN is typically 0 to 15% below the measured edge of absorption, by our tests."], "values": {"r²SCAN_gap_without_the_coupling_eV": 3.58, "r²SCAN_gap_with_the_coupling_eV": 3.58, "valence_top_at": "Γ", "conduction_bottom_at": "Γ", "valence_spin_splitting_meV": 0, "valence_spin_splitting_coefficient_α_eV_Å": 0, "conduction_spin_splitting_meV": 0, "conduction_spin_splitting_coefficient_α_eV_Å": 0}, "structure": {"cell": {"a": 5.797, "c": 28.47}, "sites": [["Ba", "6c", 0, 0, 0.1285], ["Ba", "6c", 0, 0, 0.2827], ["Ga", "6c", 0, 0, 0.4054], ["Nb", "3a", 0, 0, 0], ["Nb", "3b", 0, 0, 0.5], ["O", "18h", 0.1544, 0.8456, 0.4565], ["O", "18h", 0.1639, 0.8361, 0.0398]], "relaxed_in": "r²SCAN", "starting_structure": "a calculated one from the Alexandria database"}, "ground_state": {"method": "r²SCAN", "program": "dft", "energy_above_hull_meV_per_atom": 45, "magnetic_order": "none"}, "notes_on_the_results": {"notes": ["Without the coupling, neither edge is a threefold level that lies clear of the other bands, so no split-off energy is given.", "The remaining notes are on the crystal's structure and ground state.", "The crystal lies 45 meV per atom above another structure of this formula, one from Alexandria in space group Fm-3m."]}, "run_times": {"this_property": ["r²SCAN+SOC single point with band energies (20 atoms, 32 k-points, with a search for the band edges over many further k-points): 11 s on 16 vCPUs (AMD EPYC)."]}}